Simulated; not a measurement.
{"formula": "Cs2Pd3USe6", "space_group": "Fmmm", "property": "a calculation that gave no result", "of": {"calculation": "the electrons' response", "settings": {"functional": "hse06"}}, "method": {"name": "the electrons' response in HSE06, for the crystal as relaxed in r²SCAN+rVV10", "program": "dft"}, "notes": ["The remaining notes are on the crystal's structure and ground state.", "A partly filled 5f shell has several states in r²SCAN, and a calculation can end in one that is up to 0.1 eV per atom above the lowest, with another gap and another ranking of the magnetic orders.", "The ground state's moments on uranium are the spins alone, without the orbital moments that spin–orbit coupling brings. The real moments on uranium, and their order, may be quite different, or they may vanish.", "r²SCAN puts the filled 5f levels of uranium too high and the empty ones too low, so the real gap may be much wider than r²SCAN's.", "r²SCAN+rVV10 can choose the wrong magnetic order, or give one to a crystal that really has none."], "caution": "The crystal's structure or ground state is in some doubt; see the notes after the results.", "structure": {"cell": {"a": 10.11, "b": 15.603, "c": 17.588}, "sites": [["Cs", "8f", 0.25, 0.25, 0.25], ["Cs", "8h", 0, 0.1969, 0], ["Pd", "8g", 0.3285, 0, 0], ["Pd", "16n", 0.1642, 0, 0.1591], ["U", "8i", 0, 0, 0.3326], ["Se", "16m", 0, 0.1077, 0.2002], ["Se", "32p", 0.1904, 0.11, 0.4001]], "relaxed_in": "r²SCAN+rVV10", "starting_structure": "a measured one from the Crystallography Open Database"}, "ground_state": {"method": "r²SCAN+rVV10", "program": "dft", "energy_above_hull_meV_per_atom": 0, "magnetic_order": "ferromagnetic", "kind_of_order_is_decided_in_this_method": false}, "notes_on_the_results": {"notes": ["It was stopped before it finished.", "The remaining notes are on the crystal's structure and ground state.", "The magnetic order is undecided, since the lowest states are too close to rank with confidence.", "The gap depends on the order: in r²SCAN+rVV10 and on the same k-points, another state, with opposed spins and no net moment, has a gap that is 0.10 eV wider.", "The ground state's band edges weren't searched for again with spin–orbit coupling, so its gap with that may be too wide."]}, "run_times": {"this_calculation": ["HSE06 single point (24 atoms, 16 k-points, spin-polarised): 28 min on 16 vCPUs (Intel Xeon).", "HSE06 DFPT permittivity and Born charges with their ground state, unfinished (24 atoms, 16 k-points, spin-polarised): 10 h on 32 vCPUs (Intel Xeon).", "Together these used 327 vCPU-hours."]}}